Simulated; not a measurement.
{"formula": "RhPd", "space_group": "R-3m", "property": "optical response and colour of a metal", "method": {"name": "r²SCAN", "program": "dft", "known_error": "In our tests on 21 metals, its reflectance near 633 nm missed the measured one by 4 percentage points in the median, but by 19 to 28 in copper, TiN and AuAl₂, and in an earlier test by 38 in VN."}, "notes": ["The spectrum is that of independent particles, without local fields or spin–orbit coupling. The free electrons' damping isn't calculated, but taken as 0.1 eV. The transitions between bands are smeared by 0.1 eV, and their lifetimes, which would smooth peaks and dips, are left out.", "A reflectance is a flat surface's at normal incidence, and the colour is that of its mirror reflection in daylight. They and ε are means over polarisations. The film is free-standing and has that mean ε, and the sunlight is AM1.5G. The sphere is far smaller than the wavelength, and a value for a range is a mean over photon energy. The dip is the lowest clear local minimum from 390 to 750 nm, and its place is only rough.", "The lowest plasmon is taken as the first energy at which ε₁ rises through zero with an ε₂ under 2, or under 5 if that zero is sharp. The strongest peak of energy loss can lie far higher. Over 8 eV ε₁ often grazes zero, so the plasmon can be many eV wide, and another zero could have counted. Its energy hasn't been tested against measurement."], "caution": "The crystal's structure or ground state is in some doubt; see the notes after the results.", "structure": {"cell": {"a": 2.729, "c": 26.623}, "sites": [["Rh", "6c", 0, 0, 0.1272], ["Pd", "6c", 0, 0, 0.3765]], "relaxed_in": "r²SCAN", "starting_structure": "a calculated one from the Alexandria database"}, "values": {"unscreened_plasma_energy_of_free_electrons_eV": 6.8, "least_unscreened_plasma_energy_over_polarisations_eV": 6.16, "polarisation_of_plasmon_and_onset": "across c", "lowest_plasmon_eV": 8.37, "interband_onset_eV": null, "reflectance_percent": {"450 nm": 73, "550 nm": 78, "633 nm": 80, "650 nm": 80}, "permittivity_at_633_nm": {"ε1": -29, "ε2": 26}, "dip_in_reflectance": {"wavelength_nm": 440, "reflectance_percent": 73}, "interband_ε2": {"0.5 eV": 207, "0.75 eV": 133, "1 eV": 65, "1.25 eV": 43, "1.5 eV": 36, "2 eV": 24, "3 eV": 14, "5 eV": 3.9}, "plasmonic_quality_−ε1/ε2_at_633_nm": 1.1, "colour_CIELAB": {"L*": 91, "a*": 0, "b*": 3, "C*": 3}, "sunlight_absorbed_by_an_opaque_piece_percent": 18, "daylight_through_a_10_nm_film_percent": 14, "width_of_hyperbolic_range_eV": 0.0, "absorption_of_a_small_sphere_in_water_um2_per_um3": {"400 to 700 nm": 8.3, "700 to 1350 nm": 1.7}, "mean_interband_ε2_from_800_to_2500_nm": 86}, "ground_state": {"method": "r²SCAN", "program": "dft", "energy_above_hull_meV_per_atom": 44, "magnetic_order": "none"}, "notes_on_the_results": {"notes": ["The free electrons' plasma energy is 6.80 eV (7.1 across c and 6.2 along c). The plasmon is given for light polarised across c, where the crystal conducts best. With the transitions between bands, the lowest plasmon lies at 8.37 eV, where that polarisation's ε₁ rises through zero and ε₂, with the free electrons' part, is 1.4.", "For light polarised across c, the ε₂ of the transitions between bands is already over 1 at 0.3 eV, the lowest energy that is looked at, so no onset is given. A clear window, in which it stays under 1 just above the plasmon, is looked for only where the plasmon lies under 5 eV.", "The absorption of a small sphere of it in water has no strong, clear peak between 0.5 and 5 eV, but rises to 128 μm² per μm³ by 5 eV. The sphere's plasmon needs ε₁ near −3.5 and a small ε₂.", "The remaining notes are on the crystal's structure and ground state.", "Learned potentials relaxed some other structures of this formula and put them higher, and DFT didn't calculate them, so one may still be lower."]}, "run_times": {"this_property": ["r²SCAN single point with independent-particle optics (4 atoms, 1,024 k-points, 77 bands, k·p interpolation between the k-points): 57 s on 4 vCPUs (AMD EPYC)."]}}